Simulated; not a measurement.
{"formula": "Sc2I3Br", "space_group": "C2/m", "property": "magnetic ground state among collinear orders", "method": {"name": "r²SCAN+rVV10", "program": "dft", "known_error": "On insulators without a U in our tests, it told rightly whether a magnet has a net moment or is an antiferromagnet in 124 of 135, missed measured ordered moments by 0.4 μB on average, and gave an order to 9 of 22 that really have none. Its competing phases and elements may have used any of our builds. Put on one zero, their energies agreed within 0.13 meV per atom in nine of ten, but about one magnetic run in fifty ended in another state."}, "notes": ["The moments are spins alone, and a site's is that within a sphere whose radius is about 0.4 of its atom's shortest bond.", "A label such as Sc1 counts that element's sites, in the structure's order.", "The values with spin–orbit coupling rest on a further run, with no atom moved and the spins started along c. All the others leave it out.", "Without a U, the gap in r²SCAN+rVV10 of a compound with moments on an open d shell can be several times too narrow."], "caution": "Some of these results are doubtful; see the notes after them.", "structure": {"cell": {"a": 17.933, "b": 3.945, "c": 13.478, "beta": 125.73}, "sites": [["Sc", "4i", 0.2447, 0, 0.1009], ["Sc", "4i", 0.2519, 0, 0.6049], ["I", "4i", 0.1303, 0, 0.2011], ["I", "4i", 0.3913, 0, 0.5554], ["I", "4i", 0.3923, 0, 0.0726], ["Br", "4i", 0.1594, 0, 0.7228]], "relaxed_in": "r²SCAN+rVV10", "starting_structure": "a calculated one from the Alexandria database"}, "values": {"magnetic_order": "ferrimagnetic", "kind_of_order_is_decided_in_this_method": true, "net_moment_μB_per_formula_unit": 0.0, "site_moments_μB": {"Sc1": 0.58, "Sc2": -0.59}, "with_spin_orbit": {"sizes_of_spin_moments_μB": {"Sc": 0.59}}, "without_it_on_the_same_k_points": {"sizes_of_spin_moments_μB": {"Sc": 0.59}}, "list_of_orders": [{"order": "spins opposed in none of the Sc2–Sc2 pairs at 3.40 Å, all of the Sc1–Sc2 pairs at 4.42 Å and none at 7.43 Å", "energy_meV_per_magnetic_atom": -2.5}, {"order": "the ground state's order (spins opposed in none of the Sc2–Sc2 pairs at 3.40 Å, all of the Sc1–Sc2 pairs at 4.42 Å and all at 7.43 Å)", "energy_meV_per_magnetic_atom": -2.4}, {"order": "spins opposed in none of the Sc2–Sc2 pairs at 3.40 Å, none of the Sc1–Sc2 pairs at 4.42 Å and all at 7.43 Å", "energy_meV_per_magnetic_atom": -0.7}, {"order": "parallel spins", "energy_meV_per_magnetic_atom": 0}]}, "ground_state": {"method": "r²SCAN+rVV10", "program": "dft", "energy_above_hull_meV_per_atom": 6}, "notes_on_the_results": {"notes": ["By their coarse meshes of k-points, the list's energies can be several meV off.", "The crystal's relaxation moved far from the starting structure.", "Its opposed Sc moments are equal, as in an antiferromagnet, and it counts as ferrimagnetic only because no symmetry relates their sites. Spins are parallel out to 3.95 Å, and opposed in all of the Sc1–Sc2 pairs at 4.40 Å.", "This is the lowest state found from 28 collinear starts. The list's distances and energies, per Sc, are from rougher runs with fewer k-points, on the structure relaxed from parallel spins. With the two compared states relaxed and with the full k-points, this state lies 3.0 meV per Sc below parallel spins. The order that is lowest in the list ends 0.1 meV per Sc above this one. The list leaves out further states, from +22 up."]}}